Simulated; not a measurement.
{"property": "formation energy and charge levels of a defect in a 2D semiconductor or insulator", "host": "monolayer HfSe₂ (1T)", "formula": "HfSe2", "defect": "an adatom of Se", "symbol": "Se_ad", "series": ["Adatoms on monolayer HfSe₂, with what is put in changing", "Monolayers with Se as an adatom, with the host changing"], "method": "Plane-wave PAW DFT in our DFT code, on a free-standing monolayer that repeats only in its plane, with no symmetry and no vibrations. r²SCAN+rVV10 made 104 rough relaxations in a cell of 36 sites at one k-point, from different sites, remade bonds, random moves and net spins, and from the lowest neutral shapes among 120 relaxations in the learned potential PET-MAD and in another. r²SCAN+rVV10 relaxed the lowest few at each charge in the main cell of 108 sites at Γ, and HSE06, which has no dispersion here, relaxed the lowest few of those, and each charge's shape at the next. r²SCAN+rVV10 also tried HSE06's lowest. rev-vdW-DF2 relaxed only r²SCAN+rVV10's lowest, or failing that HSE06's. Each of these three functionals has its own lattice, which is held. Forces were brought under 0.025 eV/Å. The charges from −2 to +2 were tried. The screened hybrid is a single point on HSE06's structure. It is r²SCAN with a share of exact exchange that follows the sheet's calculated screening, from 8% at short range to 100% at long range. Spin–orbit coupling is only in the values that name it, which are single points with any moment along the normal. Each listed charge's lowest state in the main cell was tested by our DFT code's search for lower electronic states. A charged cell is corrected to a lone defect by our own form of the dielectric-slab correction (after Komsa and others, Phys. Rev. X 4, 031044), with r²SCAN+rVV10's static polarisabilities and the far atoms' potentials.", "lab_check_and_known_error": "This kind missed its lab check for levels, sites and ionisation energies, and passed it for the type of doping. The levels were measured by tunnelling in Mo and W dichalcogenides on substrates, while these sheets are free, and are themselves uncertain by 0.1 to 0.35 eV. With spin–orbit shifts added, HSE06's one-electron levels missed 21 measured depths by 0.30 eV on average (14% of the gap, against a mark of 10%), mostly by being shallower, and ordered 87% of clearly different pairs rightly. Its charge transition levels missed 12 by 0.29 eV (15%), the screened hybrid's by 0.27 (14%), and both ordered only 55% rightly. HSE06 had the measured type of doping in 24 of 26 cases, and the site, shape or spin in 10 of 14, some of them measured on thicker crystals, and two hosts' ionisation energies missed by 3% on average. Before doubtful measurements were set aside those were 25 of 29, 10 of 15 and, for three hosts, 6%. No formation energy was checked against a measurement. In r²SCAN+rVV10, and mostly in Mo and W dichalcogenides, a cell about twice as large moved formation energies and levels by 0.02 eV on average (under 1% of the mean energy or gap), though a shallow carrier's can move by 0.2. In that functional VASP repeated 49 formation energies to 0.02 eV on average (0.7% of their mean size), and 99 levels to under 0.01 eV (0.3% of the gap). In 59 cases from across this kind, a search with three times the starts found an HSE06 state that was over 0.1 eV lower (4% of a typical gap) at 10 of 195 charges, by up to 0.85 eV, though at none in a Mo or W dichalcogenide.", "definitions": "A defect counts as named while its guests stay near their sites and no other atom leaves its own by most of a bond. Other defects of the same atoms, such as swaps, weren't searched in full. Charge transition levels are thermodynamic, between the lowest shapes and spins found at each charge, and include the weakly screened energy of charging a sheet in vacuum. Of the band gaps, only the screened hybrid's and G₀W₀'s have that energy too, so a level just beyond another method's edge (a negative depth) can be inside a free sheet's gap. The screened hybrid's depths can be a few tenths of an eV too large, as its gap is mostly wider than G₀W₀'s and lacks spin–orbit coupling. A substrate or a dielectric would narrow the gap, and make donors and acceptors shallower. A carrier spreads over the cell if its mean weight on the outer half of the atoms is over 60% of that on all. A charge that is only such a carrier isn't counted, and a method that doesn't hold a charge has no value for its levels. A defect that is positive at mid-gap acts as a donor, and one that is negative as an acceptor, while a neutral one may still be a deep trap. There two charges are given where a level lies within 0.1 eV, and a neutral defect's spread carrier counts as given up. The screening length is 2π times the in-plane polarisability. One-electron levels are Kohn–Sham eigenvalues above that method's valence band, aligned by the far atoms with no charge correction. They're among the ten bands on either side of the last filled one, less those that spread over the cell. Without spin or spin–orbit coupling each holds two electrons. HSE06's solid reservoirs have r²SCAN+rVV10's cells, which are scaled to its own minimum unless they hold layers, chains or molecules. In a limit that is rich in one of the host's elements, the monolayer sets the other's, and no further compound is considered. A method in which the monolayer is unstable against its elements has no such limits. Heights count from the bent sheet, and nearest atoms are in Å from the defect's middle, with z along the normal. Moments are Hirshfeld's. A small v is a vacancy.", "notes": ["Se_ad(-2) bends or strains the whole cell, so its energy depends on the cell's size.", "In the screened hybrid the charge +2 is stable over less than 0.15 eV, which is within the method's error."], "host_values": {"lattice_constants_Å": {"HSE06": [3.771], "r²SCAN+rVV10": [3.755], "rev-vdW-DF2": [3.75]}, "bonds_in_HSE06_Å": {"Hf–Se": [2.68]}, "band_gap_eV": {"HSE06": 1.36, "screened hybrid": 2.06, "r²SCAN+rVV10": 0.95, "rev-vdW-DF2": 0.57, "r²SCAN+rVV10 with spin–orbit coupling": 0.78, "G₀W₀ from r²SCAN, on HSE06's structure": 2.03}, "valence_band_from_the_vacuum_eV": {"HSE06": -6.14, "screened hybrid": -6.49, "r²SCAN+rVV10": -5.9, "rev-vdW-DF2": -5.69, "r²SCAN+rVV10 with spin–orbit coupling": -5.71}, "static_screening_length_in_r²SCAN+rVV10_Å": 133.8, "formation_energy_eV_per_formula_unit": {"HSE06": -4.65, "r²SCAN+rVV10": -4.4, "rev-vdW-DF2": -3.82}}, "formation_energy_when_neutral_eV": {"caution": "Some of these results are doubtful; see the notes after them.", "from solid Se (P3_121)": {"HSE06": 0.91, "r²SCAN+rVV10": 1.04, "rev-vdW-DF2": 0.88}, "Hf-rich": {"HSE06": 3.24, "r²SCAN+rVV10": 3.25, "rev-vdW-DF2": 2.79}, "Se-rich": {"HSE06": 0.91, "r²SCAN+rVV10": 1.04, "rev-vdW-DF2": 0.88}, "notes_on_the_results": {"caution": ["The defect overlaps its images, so this value depends on the cell's size. In r²SCAN+rVV10 it moves by +0.14 eV from Γ to the zone's boundary."]}}, "energy_released_as_the_free_neutral_atom_joins_the_sheet_eV": {"HSE06": 1.45, "r²SCAN+rVV10": 1.66, "rev-vdW-DF2": 1.94}, "charge_with_the_Fermi_level_at_mid_gap": {"HSE06": "0", "screened hybrid": "0", "r²SCAN+rVV10": "0", "rev-vdW-DF2": "0"}, "charges_stable_within_the_gap": {"HSE06": [0], "screened hybrid": [2, 0, -2]}, "charge_transition_levels": [{"transition": "(+2/+1)", "caution": "Some of these results are doubtful; see the notes after them.", "from_the_vacuum_eV": {"HSE06": -6.29, "screened hybrid": -6.37, "r²SCAN+rVV10": -6.35, "r²SCAN+rVV10 with spin–orbit coupling": -6.35}, "above_the_valence_band_eV": {"HSE06": -0.15, "screened hybrid": 0.12, "r²SCAN+rVV10": -0.46, "r²SCAN+rVV10 with spin–orbit coupling": -0.64}, "below_the_conduction_band_eV": {"HSE06": 1.51, "screened hybrid": 1.94, "r²SCAN+rVV10": 1.41, "r²SCAN+rVV10 with spin–orbit coupling": 1.42}, "notes_on_the_results": {"caution": ["At the charge +1 the carrier is lower when spread over the cell in HSE06 and r²SCAN+rVV10, where a higher state that holds it is counted. In HSE06 the charge +1 is never the lowest (negative U)."]}}, {"transition": "(+1/0)", "caution": "Some of these results are doubtful; see the notes after them.", "from_the_vacuum_eV": {"HSE06": -6.51, "screened hybrid": -6.51, "r²SCAN+rVV10": -6.42, "r²SCAN+rVV10 with spin–orbit coupling": -6.39}, "above_the_valence_band_eV": {"HSE06": -0.37, "screened hybrid": -0.01, "r²SCAN+rVV10": -0.52, "r²SCAN+rVV10 with spin–orbit coupling": -0.67}, "below_the_conduction_band_eV": {"HSE06": 1.73, "screened hybrid": 2.07, "r²SCAN+rVV10": 1.47, "r²SCAN+rVV10 with spin–orbit coupling": 1.46}, "notes_on_the_results": {"caution": ["At the charge +1 the carrier is lower when spread over the cell in HSE06 and r²SCAN+rVV10, where a higher state that holds it is counted. In HSE06 the charge +1 is never the lowest (negative U)."]}}, {"transition": "(0/-1)", "caution": "Some of these results are doubtful; see the notes after them.", "from_the_vacuum_eV": {"HSE06": -4.31, "screened hybrid": -4.42, "r²SCAN+rVV10": -4.45, "r²SCAN+rVV10 with spin–orbit coupling": -4.44}, "above_the_valence_band_eV": {"HSE06": 1.83, "screened hybrid": 2.07, "r²SCAN+rVV10": 1.45, "r²SCAN+rVV10 with spin–orbit coupling": 1.27}, "below_the_conduction_band_eV": {"HSE06": -0.47, "screened hybrid": -0.01, "r²SCAN+rVV10": -0.5, "r²SCAN+rVV10 with spin–orbit coupling": -0.49}, "notes_on_the_results": {"caution": ["At the charge -1 the carrier is lower when spread over the cell in HSE06 and r²SCAN+rVV10, where a higher state that holds it is counted. In HSE06 the charge -1 is never the lowest (negative U)."]}}, {"transition": "(-1/-2)", "caution": "Some of these results are doubtful; see the notes after them.", "from_the_vacuum_eV": {"HSE06": -5.1, "screened hybrid": -5.06, "r²SCAN+rVV10": -4.99, "r²SCAN+rVV10 with spin–orbit coupling": -4.97}, "above_the_valence_band_eV": {"HSE06": 1.03, "screened hybrid": 1.43, "r²SCAN+rVV10": 0.91, "r²SCAN+rVV10 with spin–orbit coupling": 0.75}, "below_the_conduction_band_eV": {"HSE06": 0.33, "screened hybrid": 0.62, "r²SCAN+rVV10": 0.04, "r²SCAN+rVV10 with spin–orbit coupling": 0.03}, "notes_on_the_results": {"caution": ["At the charge -1 the carrier is lower when spread over the cell in HSE06 and r²SCAN+rVV10, where a higher state that holds it is counted. In HSE06 the charge -1 is never the lowest (negative U)."]}}, {"transition": "(+2/0)", "from_the_vacuum_eV": {"HSE06": -6.4, "screened hybrid": -6.44, "r²SCAN+rVV10": -6.38, "rev-vdW-DF2": -6.32, "r²SCAN+rVV10 with spin–orbit coupling": -6.37}, "above_the_valence_band_eV": {"HSE06": -0.26, "screened hybrid": 0.05, "r²SCAN+rVV10": -0.49, "rev-vdW-DF2": -0.63, "r²SCAN+rVV10 with spin–orbit coupling": -0.66}, "below_the_conduction_band_eV": {"HSE06": 1.62, "screened hybrid": 2.0, "r²SCAN+rVV10": 1.44, "rev-vdW-DF2": 1.2, "r²SCAN+rVV10 with spin–orbit coupling": 1.44}}, {"transition": "(0/-2)", "from_the_vacuum_eV": {"HSE06": -4.71, "screened hybrid": -4.74, "r²SCAN+rVV10": -4.72, "rev-vdW-DF2": -4.83, "r²SCAN+rVV10 with spin–orbit coupling": -4.7}, "above_the_valence_band_eV": {"HSE06": 1.43, "screened hybrid": 1.75, "r²SCAN+rVV10": 1.18, "rev-vdW-DF2": 0.87, "r²SCAN+rVV10 with spin–orbit coupling": 1.01}, "below_the_conduction_band_eV": {"HSE06": -0.07, "screened hybrid": 0.3, "r²SCAN+rVV10": -0.23, "rev-vdW-DF2": -0.3, "r²SCAN+rVV10 with spin–orbit coupling": -0.23}}], "agreement_of_the_methods": "HSE06, r²SCAN+rVV10 and rev-vdW-DF2 agree on the sign of the formation energy from the elements, and span 0.16 eV, or 15% of the largest. HSE06, screened hybrid, r²SCAN+rVV10 and rev-vdW-DF2 agree on its charge at mid-gap. From the vacuum, the 3 functionals' (+2/+1) levels span 0.08 eV, or 6% of HSE06's gap. From the vacuum, the 3 functionals' (+1/0) levels span 0.09 eV, or 7% of HSE06's gap. From the vacuum, the 3 functionals' (0/-1) levels span 0.14 eV, or 10% of HSE06's gap. From the vacuum, the 3 functionals' (-1/-2) levels span 0.11 eV, or 8% of HSE06's gap. From the vacuum, the 4 functionals' (+2/0) levels span 0.12 eV, or 9% of HSE06's gap. From the vacuum, the 4 functionals' (0/-2) levels span 0.12 eV, or 9% of HSE06's gap.", "states": [{"charge": 2, "method": "HSE06", "net_spin_μB": 0, "structure": "One Se lies 1.36 Å beyond the sheet's outer plane of atoms, bridging two atoms, with 2 Se at 2.36 Å and 1 Hf at 2.93 Å.", "Bader_charges_e": ["Se +0.07"], "one_electron_levels_in_the_gap_eV": {"HSE06": ["1.07: empty, 66% on Se, 34% on Hf"], "r²SCAN+rVV10 with spin–orbit coupling": ["0.33 (×2): empty"]}, "charge_correction_eV": 1.86, "nearest_atoms": ["Se 0.00 0.00 2.97", "Se -1.95 -0.41 1.70", "Se 1.95 -0.41 1.70", "Hf 0.00 1.02 0.22", "Se 0.00 3.23 1.60", "Se 0.00 -3.56 1.55"]}, {"charge": 1, "method": "HSE06", "net_spin_μB": 1, "structure": "One Se lies 1.28 Å beyond the sheet's outer plane of atoms, bridging two atoms, with 2 Se at 2.33 and 2.77 Å and 1 Hf at 2.66 Å. The sheet bends by 0.2 Å across the cell.", "largest_moments_μB": ["Se 0.42", "Se 0.20", "Se 0.10"], "Bader_charges_e": ["Se -0.11"], "one_electron_levels_in_the_gap_eV": {"HSE06": ["0.60: down, empty, 79% on Se, 21% on Hf"], "r²SCAN+rVV10 with spin–orbit coupling": ["0.04: empty"]}, "charge_correction_eV": 0.48, "nearest_atoms": ["Se 0.00 0.00 3.02", "Se 0.46 1.97 1.88", "Hf 0.53 -0.67 0.50", "Se -1.63 -1.87 1.80", "Se 2.57 -1.85 1.75", "Se -3.34 1.56 1.66"], "next_states_found": [{"higher_by_eV": {"HSE06": 0.01}, "net_spin_μB": 1, "structure": "One Se lies 2.16 Å beyond the sheet's outer plane of atoms, in line with a site of Se along the normal, with 1 Se at 2.28 Å."}]}, {"charge": 0, "method": "HSE06", "net_spin_μB": 0, "structure": "One Se lies 0.64 Å outwards and 1.19 Å sideways from a site of Se, with 1 Se at 2.35 Å and 2 Hf at 2.70 and 2.76 Å. From it, that site's other neighbours are 1 Hf at 4.14 Å. One Se lies 0.64 Å outwards and 1.18 Å sideways from a site of Se, with 1 Se at 2.35 Å and 2 Hf at 2.70 and 2.75 Å. The sheet bends by 0.3 Å across the cell.", "Bader_charges_e": ["Se -0.53", "Se -0.53"], "one_electron_levels_in_the_gap_eV": {"HSE06": [], "r²SCAN+rVV10 with spin–orbit coupling": []}, "nearest_atoms": ["Se -1.18 -0.05 2.50", "Se 1.18 -0.05 2.50", "Hf 0.00 -1.88 0.81", "Hf 2.08 1.24 0.30", "Hf -2.08 1.24 0.30", "Se -4.06 0.09 1.76", "Se 4.06 0.09 1.76", "Se 0.00 2.14 -1.07", "Se -1.76 -0.99 -1.08", "Se 1.76 -0.98 -1.08", "Se -2.05 -3.29 1.89", "Se 2.05 -3.29 1.88", "Se 1.97 3.46 1.80", "Se -1.97 3.46 1.80", "Hf -3.81 -2.10 0.21", "Hf 3.81 -2.10 0.21"], "next_states_found": [{"higher_by_eV": {"HSE06": 0.24}, "net_spin_μB": 0, "structure": "One Se lies 1.47 Å beyond the sheet's outer plane of atoms, bridging two atoms, with 1 Se at 2.31 Å and 1 Hf at 2.62 Å. The sheet bends by 0.3 Å across the cell."}]}, {"charge": -1, "method": "HSE06", "net_spin_μB": 1, "structure": "One Se lies 1.63 Å beyond the sheet's outer plane of atoms, bridging two atoms, with 1 Hf at 2.57 Å and 1 Se at 2.60 Å. The sheet bends by 0.3 Å across the cell.", "largest_moments_μB": ["Se 0.50", "Se 0.12", "Hf 0.09", "Hf 0.09"], "Bader_charges_e": ["Se -0.51"], "one_electron_levels_in_the_gap_eV": {"HSE06": ["0.64: up, filled, 76% on Se, 24% on Hf", "0.06: down, filled, 87% on Se, 13% on Hf"], "r²SCAN+rVV10 with spin–orbit coupling": ["0.53: filled"]}, "charge_correction_eV": 0.47, "nearest_atoms": ["Se 0.00 0.00 3.51", "Hf -0.49 0.28 1.00", "Se 1.79 -1.03 1.93", "Se -0.61 2.82 1.91", "Se -2.75 -0.89 1.91"], "next_states_found": [{"higher_by_eV": {"HSE06": 0.07}, "net_spin_μB": 1, "structure": "One Se lies 0.74 Å beyond the sheet's outer plane of atoms, in a hollow, with 1 Se at 2.59 Å and 3 Hf at 2.69 (×2) and 3.10 Å. The sheet bends by 0.5 Å across the cell."}]}, {"charge": -2, "method": "HSE06", "net_spin_μB": 0, "structure": "One Se lies 0.72 Å beyond the sheet's outer plane of atoms, in line with a site of Se on the sheet's far side along the normal, with 3 Hf at 2.71 Å and 3 Se at 2.88 Å. The sheet bends by 0.6 Å across the cell.", "Bader_charges_e": ["Se -0.86"], "one_electron_levels_in_the_gap_eV": {"HSE06": [], "r²SCAN+rVV10 with spin–orbit coupling": []}, "charge_correction_eV": 1.76, "nearest_atoms": ["Se 0.00 0.00 2.76", "Hf -1.76 -1.02 0.97", "Hf 0.00 2.04 0.97", "Hf 1.76 -1.02 0.96", "Se 2.42 1.39 2.05", "Se 0.00 -2.79 2.05", "Se -2.42 1.40 2.06", "Se 0.00 0.00 -0.77"], "next_states_found": [{"higher_by_eV": {"HSE06": 0.77}, "net_spin_μB": 0, "structure": "One Se lies 1.81 Å beyond the sheet's outer plane of atoms, in line with a site of Hf along the normal, with 1 Hf at 2.43 Å. The sheet bends by 0.4 Å across the cell."}]}], "lowest_neutral_shapes_of_the_search": [{"method": "r²SCAN+rVV10, roughly, in the small cell", "above_the_lowest_eV": 0.0, "net_spin_μB": 0, "structure": "One Se lies 0.62 Å outwards and 1.20 Å sideways from a site of Se, with 1 Se at 2.35 Å and 2 Hf at 2.68 and 2.77 Å. From it, that site's other neighbours are 1 Hf at 4.14 Å. One Se lies 0.61 Å outwards and 1.17 Å sideways from a site of Se, with 1 Se at 2.35 Å and 2 Hf at 2.70 and 2.74 Å."}, {"method": "r²SCAN+rVV10, roughly, in the small cell", "above_the_lowest_eV": 0.13, "net_spin_μB": 0, "structure": "One Se lies 1.46 Å beyond the sheet's outer plane of atoms, bridging two atoms, with 1 Se at 2.31 Å and 1 Hf at 2.64 Å."}, {"method": "r²SCAN+rVV10, roughly, in the small cell", "above_the_lowest_eV": 0.55, "net_spin_μB": 0, "structure": "One Se lies 2.19 Å beyond the sheet's outer plane of atoms, in line with a site of Se along the normal, with 1 Se at 2.27 Å."}, {"method": "r²SCAN+rVV10, roughly, in the small cell", "above_the_lowest_eV": 1.06, "net_spin_μB": 2, "structure": "One Se lies 2.46 Å beyond the sheet's outer plane of atoms, bridging two atoms, with 2 Se at 3.08 Å."}], "run_times": ["r²SCAN+rVV10 single point in our DFT code (36 atoms): 17 s on 4 vCPUs (AMD EPYC).", "r²SCAN+rVV10 rough relaxations of the search, up to eight in turn, in our DFT code, 20 runs (37 atoms): 53 to 1,131 s each on 4 vCPUs (AMD EPYC, Intel Xeon).", "relaxations with a learned potential, and not DFT (37 atoms): 8 s on one shared H100.", "relaxations with the learned potential PET-MAD, and not DFT (37 atoms): 87 s on 16 vCPUs (AMD EPYC).", "r²SCAN+rVV10 single point in our DFT code, 7 runs (108 to 109 atoms): 53 to 194 s each on 16 vCPUs (AMD EPYC, Intel Xeon).", "r²SCAN+rVV10 relaxation in our DFT code, 13 runs (109 atoms): 167 to 713 s each on 16 vCPUs (AMD EPYC, Intel Xeon).", "HSE06 single point in our DFT code (108 atoms): 14 s on one H200.", "HSE06 relaxation in our DFT code, 7 runs (109 atoms): 281 to 3,270 s each on 16 vCPUs (AMD EPYC, Intel Xeon).", "HSE06 relaxation in our DFT code, 12 runs (109 atoms): 13 to 33 s each on one H200.", "HSE06 search for a lower electronic state in our DFT code, in which at least one calculation stopped for want of memory, 4 runs (109 atoms): 1,448 to 3,407 s each on 16 vCPUs (AMD EPYC, Intel Xeon).", "HSE06 search for a lower electronic state in our DFT code, 4 runs (109 atoms): 929 to 2,354 s each on 60 vCPUs (Intel Xeon).", "r²SCAN+rVV10 search for a lower electronic state in our DFT code, 6 runs (109 atoms): 352 to 2,353 s each on 16 vCPUs (AMD EPYC, Intel Xeon).", "screened hybrid single point in our DFT code (108 atoms): 35 s on one H200.", "screened hybrid single point with a search for a lower electronic state in our DFT code, 2 runs (109 atoms): 1,698 to 1,760 s each on 32 vCPUs (AMD EPYC).", "rev-vdW-DF2 single point in our DFT code (108 atoms): 38 s on 16 vCPUs (AMD EPYC).", "rev-vdW-DF2 relaxation with a search for a lower electronic state in our DFT code, 5 runs (109 atoms): 63 to 601 s each on 16 vCPUs (AMD EPYC, Intel Xeon).", "r²SCAN+rVV10 spin–orbit single point in our DFT code (108 atoms): 21 s on one H100.", "r²SCAN+rVV10 spin–orbit single point with a search for a lower electronic state in our DFT code, 2 runs (109 atoms): 336 to 401 s each on 32 vCPUs (AMD EPYC).", "HSE06 search for a lower electronic state in our DFT code, 3 runs (109 atoms): 44 to 61 s each on one H200.", "screened hybrid single point with a search for a lower electronic state in our DFT code, 3 runs (109 atoms): 53 to 142 s each on one H200.", "r²SCAN+rVV10 spin–orbit single point with a search for a lower electronic state in our DFT code, 3 runs (109 atoms): 28 to 50 s each on one H200."]}